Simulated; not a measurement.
{"formula": "C3H8NNaO6S", "space_group": "P2_1/c", "property": "refractive index and optical absorption", "method": {"name": "r²SCAN+rVV10 by independent particles, moved to HSE06's gap, without excitons, local fields, phonons or spin–orbit coupling", "program": "dft", "known_error": "In our tests on 54 crystals with direct gaps over 1.2 eV, it missed the refractive index measured below the gap by 3% on average, while Abbe numbers were about a quarter too high, and absorption near the edge was often only half the measured."}, "notes": ["The onsets share the error of HSE06's gap. In our tests on 19 crystals other than halides to which it gave over 6 eV, HSE06 missed the measured gap, mostly an edge of absorption, by 0.65 eV on average, and was usually too narrow.", "Coordinates of k are in the reciprocal axes of the conventional cell.", "The remaining notes are on the crystal's structure and ground state.", "The gap in r²SCAN+rVV10 is typically 20 to 30% too narrow, by our tests."], "structure": {"cell": {"a": 5.691, "b": 11.605, "c": 11.569, "beta": 109.22}, "sites": [["Na", "4e", 0.0476, 0.2479, 0.3246], ["C", "4e", 0.2112, 0.5045, 0.3136], ["C", "4e", 0.3973, 0.0092, 0.6424], ["C", "4e", 0.4327, 0.5332, 0.2719], ["O", "4e", 0.0153, 0.5592, 0.2591], ["O", "4e", 0.1939, 0.7373, 0.5392], ["O", "4e", 0.2293, 0.2158, 0.6688], ["O", "4e", 0.2384, 0.0692, 0.8965], ["O", "4e", 0.3305, 0.693, 0.806], ["O", "4e", 0.3605, 0.178, 0.492], ["N", "4e", 0.3289, 0.5053, 0.6383], ["H", "4e", 0.0688, 0.747, 0.4588], ["H", "4e", 0.1831, 0.0176, 0.1716], ["H", "4e", 0.2154, 0.5195, 0.0823], ["H", "4e", 0.3001, 0.0331, 0.054], ["H", "4e", 0.3476, 0.7345, 0.0297], ["H", "4e", 0.3192, 0.5928, 0.6218], ["H", "4e", 0.4417, 0.627, 0.2679], ["H", "4e", 0.4599, 0.0273, 0.3907], ["S", "4e", 0.4149, 0.1608, 0.6239]], "relaxed_in": "r²SCAN+rVV10", "starting_structure": "a measured one from the Crystallography Open Database"}, "values": {"refractive_index_at_long_wavelengths": 1.57, "electronic_permittivity": 2.46, "refractive_index_at_589_nm": 1.58, "refractive_index_at_589_nm_by_polarisation": {"along b": 1.56, "at 35° from a": 1.59, "at 54° from c": 1.6}, "birefringence_at_long_wavelengths": 0.033, "birefringence_at_589_nm": 0.033, "abbe_number": 71, "onset_of_direct_absorption_at_1_per_μm_eV": 7.25, "onset_above_band_gap_eV": 0.24, "onset_of_direct_absorption_at_10_per_μm_eV": 7.93, "direct_absorption_at_589_nm_per_μm": 0, "efficiency_of_an_ideal_solar_cell_0.5_μm_thick_by_direct_absorption_percent": 0.0}, "ground_state": {"method": "r²SCAN+rVV10", "program": "dft", "energy_above_hull_meV_per_atom": 89, "magnetic_order": "none"}, "notes_on_the_results": {"notes": ["Every transition is moved up by 1.32 eV, which makes the least direct gap 7.06 eV, as in HSE06. The band gap in HSE06 is 7.01 eV, and without phonons nothing is absorbed between the two.", "The transition across r²SCAN+rVV10's least direct gap, at a point near k = (0.5, 0, −0.33), is weak: its Kane energy 2|p|²/m is 0.01 eV, as a mean over polarisations. Several states lie at each end, and the Kane energy is summed over those at one end. The first transition at that point whose mean Kane energy is 1 eV or more lies 0.95 eV higher.", "Some polarisation reaches 1 per μm at 7.13 eV, and at 7.28 eV all of them do, a spread of 0.14 eV. The first polarisation lies along b and the last nearly perpendicular to the bc plane, 90° apart. In between, the strongest absorption falls back to 1.1 per μm, at 7.22 eV.", "Up to 14 eV, the mean ε₂, smoothed by 0.1 eV, has peaks of 2.3 at 8.1 eV, 2.9 at 10.6 eV and 2.6 at 13.6 eV."]}, "run_times": {"this_property": ["HSE06 single point with band energies (80 atoms, 8 k-points, bands at 5 k-points): 31 s on 32 vCPUs (AMD EPYC).", "r²SCAN+rVV10 single point with independent-particle optics (80 atoms, 36 k-points, 18-point k-mesh for the optics, 345 bands, k·p interpolation between the k-points): 89 s on 16 vCPUs (AMD EPYC).", "r²SCAN+rVV10 single point with independent-particle optics (80 atoms, 36 k-points, 1 k-point for the optics, 134 empty bands): 54 s on 16 vCPUs (AMD EPYC).", "Together these used 55 vCPU-minutes."]}}